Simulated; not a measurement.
{"formula": "Cs2TeBr6", "space_group": "Fm-3m", "property": "relaxed structure and ground state", "method": {"name": "BEEF-vdW", "program": "VASP 6.6.1", "in_general": "The crystal is relaxed with density functional theory in VASP, a plane-wave PAW code, using BEEF-vdW, a nonlocal van der Waals functional that was trained on molecules, solids and surfaces, with spin. DFT starts from a learned potential's guess (PET-MAD or PET-OMat) where that lies near the starting structure, and from the starting structure too where the guess goes far. A few collinear magnetic orders are tried wherever a moment survives, and the relaxation keeps the starting symmetry unless such an order lowers it. All this is at 0 K, for perfectly ordered crystals, without zero-point energy, spin–orbit coupling or a Hubbard U. VASP gives the energies, forces and stresses, and our own optimiser moves the atoms and the cell, with the stress corrected for the finite cutoff."}, "structure": {"cell": {"a": 11.453}, "sites": [["Cs", "8c", 0.25, 0.25, 0.25], ["Te", "4a", 0, 0, 0], ["Br", "24e", 0.2411, 0, 0]], "relaxed_in": "BEEF-vdW", "starting_structure": "a measured one from the Crystallography Open Database", "before_relaxation": {"space_group": "Fm-3m", "cell": {"a": 10.873}, "sites": [["Cs", "8c", 0.25, 0.25, 0.25], ["Te", "4a", 0, 0, 0], ["Br", "24e", 0.2486, 0, 0]]}}, "values": {"volume_Å3_per_atom": 41.73, "density_g_per_cm3": 3.86, "formation_energy_eV_per_atom": -1.161, "band_gap_eV": 2.21, "least_direct_gap_eV": 2.37, "magnetic_order": "none"}, "measured": ["Measured at an unlisted temperature: a = 10.873 Å (Zeitschrift für Naturforschung B 42, 1273, 1987; COD 7222860). The relaxed volume is 16.9% larger. In the measured cell, the relaxed fractional coordinates put every atom within 0.09 Å of its measured place."], "notes_on_the_results": {"notes": ["Relaxed Cs₂TeBr₆: space group Fm-3m, 9 atoms in the primitive cell, 41.73 Å³ per atom, 3.86 g/cm³", "Neighbours: Cs has 12 Br at 4.05 Å [CsBr₁₂ cuboctahedron]. Te has 6 Br at 2.76 Å [TeBr₆ octahedron]. Br has 1 Te at 2.76 Å and 4 Cs at 4.05 Å.", "Formation energy: −1.161 eV per atom, from bcc Cs (space group Im-3m), trigonal Te (space group P3_121) and solid Br₂ (space group Cmce).", "Magnetism: no moments survive from a start with parallel spins.", "Band gap (BEEF-vdW): 2.21 eV, indirect, from W to L. The least direct gap is 2.37 eV, at L."]}, "run_times": {"this_calculation": ["VASP, BEEF-vdW single point (9 atoms, 16 k-points, spin-polarised, light settings): 26 s on 16 vCPUs (AMD EPYC).", "The learned potential PET-OMat, finite-difference Hessian to precondition DFT's relaxation, 2 runs (9 atoms): 12 s each on 4 vCPUs (AMD EPYC).", "VASP, BEEF-vdW relaxation, 2 runs (9 atoms): 2.6 min (4×4×4 k-mesh, 3 steps) and 2.7 min (16 k-points, 4 steps) on 16 vCPUs.", "VASP, BEEF-vdW single point with band energies (9 atoms, 3×3×3 k-mesh, bands at 43 k-points): 1.9 min on 16 vCPUs (Intel Xeon).", "Together these used 2.1 vCPU-hours."]}}